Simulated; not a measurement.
{"formula": "ZnIn2Se2S2", "space_group": "P1", "property": "Seebeck coefficient against doping and temperature", "of": {"carriers": "electrons"}, "method": {"name": "Boltzmann equation at a constant relaxation time, on r²SCAN's bands with spin–orbit coupling and without rVV10", "program": "The DFT code and BoltzTraP2 26.3.1", "known_error": "In our only tests with gaps over 1 eV in r²SCAN, on three oxides and TiCoSb, whose gaps reach 2.2 eV, it fell short of all 14 measured coefficients, typically by a third."}, "notes": ["BoltzTraP2 interpolated the bands from 592 k-points that symmetry leaves distinct, and misses further points near the edges by about 1 meV.", "Each mass is that of one parabolic band with as many electrons and the same conductivity or Seebeck coefficient.", "The values without an axis are for grains of all orientations side by side. In so low a symmetry the axes are the conductivity's principal ones, which are found anew at each doping and temperature.", "While one sign of carrier conducts, the coefficient depends on how the relaxation time changes with energy, and not on its length. The second set of values has scattering in proportion to the density of states, which in doped crystals missed measurements by more, nearly always falling short, and sometimes had the wrong sign.", "The highest power factor is sought among the dopings of 10¹⁷ to 10²¹ per cm³ that give the coefficient the carriers' own sign, and leave the Fermi level within 0.5 eV of the gap.", "Doping only moves the Fermi level in the static crystal's bands, which is crude at 10²¹ per cm³. Phonon drag and polarons are left out, and whether the crystal can be so doped or so heated isn't calculated.", "The remaining notes are on the crystal's structure and ground state.", "The gap in r²SCAN+rVV10 is typically 20 to 30% too narrow, by our tests."], "caution": "Some of these results are doubtful; see the notes after them.", "values": {"net_doping_per_cm3": [1e+18, 1e+19, 1e+20, 1e+21], "seebeck_coefficient_microvolt_per_K": {"300 K": [-279, -110, -30, null], "600 K": [-370, -184, -60, null], "900 K": [-427, -236, -89, null]}, "seebeck_coefficient_with_scattering_by_density_of_states_microvolt_per_K": {"300 K": [-228, -72, -8, null], "600 K": [-314, -132, -19, null], "900 K": [-365, -176, -34, null]}, "seebeck_coefficient_by_axis_microvolt_per_K": {"best conducting": {"300 K": [-279, -110, -30, null], "600 K": [-370, -184, -60, null], "900 K": [-427, -236, -89, null]}, "second": {"300 K": [-278, -110, -30, null], "600 K": [-370, -184, -60, null], "900 K": [-427, -236, -90, null]}, "third": {"300 K": [-279, -110, -30, null], "600 K": [-370, -184, -59, null], "900 K": [-426, -235, -88, null]}}, "conductivity_over_relaxation_time_1e18_per_ohm_m_s": {"300 K": [0.14, 1.4, 10, null], "600 K": [0.13, 1.3, 9.8, null], "900 K": [0.12, 1.2, 9.4, null]}, "conductivity_over_relaxation_time_by_axis_1e18_per_ohm_m_s": {"best conducting": {"300 K": [0.16, 1.5, 11, null], "600 K": [0.15, 1.4, 11, null], "900 K": [0.13, 1.3, 10, null]}, "second": {"300 K": [0.15, 1.4, 10, null], "600 K": [0.14, 1.3, 10, null], "900 K": [0.13, 1.2, 9.8, null]}, "third": {"300 K": [0.12, 1.2, 8.6, null], "600 K": [0.11, 1.1, 8.4, null], "900 K": [0.1, 1.0, 8.0, null]}}, "undoped_seebeck_coefficient_microvolt_per_K": {"900 K": -597}, "undoped_seebeck_coefficient_with_scattering_by_density_of_states_microvolt_per_K": {"900 K": -923}, "undoped_seebeck_coefficient_by_axis_microvolt_per_K": {"best conducting": {"900 K": -433}, "second": {"900 K": -678}, "third": {"900 K": -744}}, "undoped_conductivity_over_relaxation_time_1e18_per_ohm_m_s": {"900 K": 0.00017}, "undoped_conductivity_over_relaxation_time_by_axis_1e18_per_ohm_m_s": {"best conducting": {"900 K": 0.0002}, "second": {"900 K": 0.00016}, "third": {"900 K": 0.00013}}, "undoped_carriers_of_each_sign_per_cm3": {"900 K": 1100000000000000.0}, "fermi_level_above_the_conduction_band_bottom_eV": {"300 K": [-0.01, 0.08, 0.34, null], "600 K": [-0.09, 0.05, 0.33, null], "900 K": [-0.19, 0.01, 0.32, null]}, "conductivity_mass_in_electron_masses": {"300 K": [0.2, 0.21, 0.28, null], "600 K": [0.21, 0.22, 0.29, null], "900 K": [0.23, 0.24, 0.3, null]}, "seebeck_mass_in_electron_masses": {"300 K": [0.18, 0.19, 0.22, null], "600 K": [0.19, 0.19, 0.22, null], "900 K": [0.2, 0.2, 0.22, null]}, "highest_power_factor_over_relaxation_time_1e10_W_per_m_K2_s": {"300 K": 1.7, "600 K": 4.6, "900 K": 8.1}, "doping_at_that_power_factor_per_cm3": {"300 K": 7e+18, "600 K": 2e+19, "900 K": 4e+19}, "seebeck_coefficient_at_that_power_factor_microvolt_per_K": {"300 K": -136, "600 K": -137, "900 K": -140}, "gap_of_these_bands_eV": 1.66}, "structure": {"cell": {"a": 5.554, "b": 5.603, "c": 6.878, "alpha": 113.34, "beta": 113.83, "gamma": 89.97}, "sites": [["Zn", "1a", 0, 0, 0], ["In", "1a", 0.5019, 0.4864, 0.0034], ["In", "1a", 0.7421, 0.2404, 0.5018], ["Se", "1a", 0.1322, 0.6447, 0.7328], ["Se", "1a", 0.9236, 0.8591, 0.2698], ["S", "1a", 0.3499, 0.3689, 0.2528], ["S", "1a", 0.6189, 0.0925, 0.7507]], "relaxed_in": "r²SCAN+rVV10", "starting_structure": "a calculated one from the Open Quantum Materials Database"}, "ground_state": {"method": "r²SCAN+rVV10", "program": "dft", "energy_above_hull_meV_per_atom": 18, "magnetic_order": "none"}, "notes_on_the_results": {"notes": ["The bands have a gap of 1.66 eV, against a gap of 1.70 eV without spin–orbit coupling.", "Within 0.3 eV of their bottom, the conduction bands have minima at Γ (one valley).", "The undoped values hang on the gap, and the coefficient above all on the assumption that electrons and holes have the same relaxation time. At 900 K they hold only for a perfect crystal, since a real one's defects can outnumber so few carriers. At 900 K the coefficient can be tens of μV/K off, since the sums count no state over 18 kT from the Fermi level. At 300 and 600 K the gap is too wide for the sums to give them.", "A null Seebeck coefficient at one doping is where the Fermi level would lie over 0.5 eV beyond the gap, which wasn't calculated."]}, "run_times": {"this_property": ["r²SCAN single point (7 atoms, 4×4×4 k-mesh): 13 s on 4 vCPUs (AMD EPYC).", "r²SCAN single point (7 atoms, 294 k-points): 16 s on 16 vCPUs (AMD EPYC).", "r²SCAN single point with band energies (7 atoms, 4×4×4 k-mesh, bands at 202 k-points): 14 s on 16 vCPUs (AMD EPYC).", "r²SCAN single point with band energies (7 atoms, 4×4×4 k-mesh, bands at 7 k-points): 12 s on 4 vCPUs (AMD EPYC).", "r²SCAN+SOC single point with band energies, 3 runs (7 atoms, 4×4×4 k-mesh): from 45 s (bands at 148 k-points) to 92 s (bands at 213 k-points) on 16 vCPUs (Intel Xeon), summing to 3.4 min.", "BoltzTraP2, band interpolation and Boltzmann transport (7 atoms, 10 bands, 592 irreducible k-points): 17 s on 4 vCPUs (AMD EPYC).", "BoltzTraP2, band interpolation and search for valleys (7 atoms, 10 bands, 592 irreducible k-points): 13 s on 4 vCPUs (AMD EPYC).", "Together these used 65 vCPU-minutes."]}}